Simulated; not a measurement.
{"formula": "NaSr3SbO6", "space_group": "R-3c", "property": "relaxed structure and formation energy", "method": {"name": "r²SCAN", "program": "dft", "known_error": "On oxides and halides in our tests, it missed measured formation enthalpies by 0.07 eV per atom and volumes by 1% on average. Its competing phases and elements may have used any of our builds. Put on one zero, their energies agreed within 0.13 meV per atom in nine of ten, but about one magnetic run in fifty ended in another state."}, "notes": ["A learned potential took the relaxation's first steps, and DFT finished it. No distortion of lower symmetry was looked for, except any that an order of spins or orbitals brings, so the crystal may be unstable against one.", "The values with spin–orbit coupling rest on a further run, with no atom moved. All the others leave it out.", "The hull is built from a list of measured and predicted phases of these elements, in the same method. Most of those were relaxed by a learned potential and then loosely by DFT, which in a few left the potential's cell as it was.", "The formation energy is relative to bcc Na, fcc Sr (ferromagnetic in r²SCAN, unlike the real metal; the moments lower that metal by about 8 meV per Sr atom), rhombohedral Sb and O₂ molecules.", "Our list of phases has no other structure of this formula, so none was compared.", "The gap in r²SCAN is typically 20 to 30% too narrow, by our tests."], "structure": {"cell": {"a": 9.777, "c": 11.587}, "sites": [["Na", "6a", 0, 0, 0.25], ["Sr", "18e", 0.3511, 0, 0.25], ["Sb", "6b", 0, 0, 0], ["O", "36f", 0.0249, 0.179, 0.4002]], "relaxed_in": "r²SCAN", "before_relaxation": {"source": "a calculated one from the Materials Project", "space_group": "R-3c", "cell": {"a": 9.886, "c": 11.734}, "sites": [["Na", "6a", 0, 0, 0.25], ["Sr", "18e", 0.3497, 0, 0.25], ["Sb", "6b", 0, 0, 0], ["O", "36f", 0.0266, 0.1804, 0.4004]]}}, "values": {"formation_energy_eV_per_atom": -2.586, "energy_above_hull_meV_per_atom": 0, "cohesive_energy_eV_per_atom": 4.95, "band_gap_eV": 3.81, "gap_is_direct": false, "least_direct_gap_eV": 4.02, "density_g_per_cm3": 5.23, "volume_Å3_per_atom": 14.53, "magnetic_order": "none", "formation_energy_with_spin_orbit_eV_per_atom": -2.582, "band_gap_with_spin_orbit_eV": 3.81, "least_direct_gap_with_spin_orbit_eV": 4.02, "dimensions_of_bonding": 3, "is_polar": false, "nearest_neighbours_Å": {"Sb–O": 2.01, "Na–O": 2.39, "Sr–O": 2.52}, "neighbours": {"Na": "6 O at 2.39 Å [distorted NaO₆ trigonal prism]", "Sr": "8 O at 2.52 to 2.89 Å", "Sb": "6 O at 2.01 Å [SbO₆ octahedron]", "O": "1 Sb at 2.01 Å, 1 Na at 2.39 Å and 4 Sr at 2.52 to 2.89 Å"}, "shortest_distances_of_other_pairs_Å": {"Na–Sb": 2.9, "Sr–Sb": 3.32, "Na–Sr": 3.43, "Sr–Sr": 3.72}, "lowest_mixture_of_other_formulas": [{"formula": "Sr6Sb2O11", "space_group": "P1", "share_of_atoms": 0.576, "formation_energy_eV_per_atom": -2.655, "structure_is_by_analogy": true}, {"formula": "Na3SbO4", "space_group": "P2/c", "share_of_atoms": 0.242, "formation_energy_eV_per_atom": -1.829, "structure_is_from": "the Materials Project"}, {"formula": "SrO", "space_group": "Fm-3m", "share_of_atoms": 0.182, "formation_energy_eV_per_atom": -2.976, "structure_is_from": "the Materials Project"}], "energy_above_that_mixture_meV_per_atom": -73}, "notes_on_the_results": {"notes": ["Through its 6 O, Na shares faces with 2 Sb, edges with 9 Sr, and corners with 6 Sr. Through its 8 O, Sr shares faces with 4 Sr and 2 Sb, edges with 3 Na and 4 Sr, and corners with 2 Na, 4 Sr and 2 Sb. Through its 6 O, Sb shares faces with 2 Na and 6 Sr, and corners with 6 Sr.", "The relaxed crystal is itself among the listed phases, one from the Materials Project, and the Materials Project or the COD lists a sample in its space group.", "No moments survive from a start with parallel spins.", "The band gap is indirect, from the zone-boundary point k = (0.5, 0.5, 0) to Γ. The least direct gap lies at Γ. Here k is in the reciprocal axes of the conventional cell."]}, "run_times": {"relaxation_and_ground_state": ["The learned potential PET-MAD, first guess at the structure, which DFT may not use (22 atoms): 12 s on 4 vCPUs (AMD EPYC).", "r²SCAN single point, 3 runs (22 atoms): from 9 s (3×3×3 k-mesh) to 21 s (128 k-points) on 4 vCPUs (AMD EPYC), summing to 47 s.", "r²SCAN relaxation (22 atoms, 32 k-points, 4 steps): 18 s on 4 vCPUs (AMD EPYC).", "r²SCAN single point with band energies (22 atoms, 32 k-points, bands at 42 k-points): 9 s on 16 vCPUs (AMD EPYC).", "r²SCAN single point with band energies, 2 runs (22 atoms, 32 k-points): 17 s (bands at 19 k-points) and 18 s (bands at 24 k-points) on 4 vCPUs (AMD EPYC).", "r²SCAN+SOC single point with band energies (22 atoms, 3×3×3 k-mesh, bands at 10 k-points): 16 s on 16 vCPUs (AMD EPYC).", "Together these used 14 vCPU-minutes."]}}